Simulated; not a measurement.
{"material": "amorphous Si₇₉Ca₂₁ oxynitride with 32% N", "nominal_atomic_percent": {"Ca": 8.26, "N": 19.42, "O": 41.26, "Si": 31.06}, "how_its_cells_were_made": "The learned potential PET-MAD-S 1.6 cooled 6 melts of about 103 atoms (starting temperature 3600 to 4400 K) at 80 to 96 K/ps, with its pressure corrected to DFT's, to 45% of their starting temperature, and then to 300 K in a few ps. VASP, in r²SCAN+rVV10 without spin, then relaxed each glass's atoms and volume at 0 K. Springs kept the hot anions from pairing. So fast a quench leaves more disorder than a real glass has, and the composition may really crystallise or unmix.", "cells": 6, "density": {"method": "The volume that VASP's r²SCAN+rVV10 gave after the learned potential's quench.", "known_error": "It was 4% from the measured density (root mean square) in 45 oxide glasses and dense films.", "g_per_cm3": 2.76}, "thermal_conductivity": {"method": "Calculated by the harmonic theory of Allen and Feldman, in r²SCAN+rVV10 without spin, by our plane-wave PAW DFT code. That relaxed each cell's atoms again at its volume, to 0.003 eV/Å, and found its force constants by perturbation theory, at 500 eV and Γ. They were interpolated to 4×4×4 wavevectors, with the long-ranged forces of the Born charges. A mode's diffusivity sums its couplings to the others by the heat flux, and we gave that sum's delta function a Gaussian's standard deviation of 1.4 to 1.5 meV, which is four spacings of the lower half of the modes. The modes have Bose–Einstein statistics, and the structure is frozen at every temperature. Anharmonicity, the long free paths of sound waves, any electrons' heat and a film's interfaces are left out.", "known_error": "It usually reads low, and it failed its check on films. For about 55 bulk oxide glasses at room temperature, it gave a median 0.8 of the measured value, and 0.65 to 1.1 for eight in ten. About a quarter of those were measured as diffusivities, which we multiplied by our own heat capacities. For 19 oxide and nitride films the median was 0.8 too, but that range was 0.5 to 1.6, and it predicted the changes between one laboratory's films no better than assuming none. In–Zn and In–Ga–Zn oxides read 0.45 to 0.75, and no oxide of Hf or Zr could be checked. Other temperatures are nearly unchecked, and the cold values can be much lower still, as Si₃N₄'s was at 100 K.", "numerical_tests": "In tests on three to fourteen oxide cells each, other k-points, a higher cutoff or HSE06 moved the value at 300 K by under 2%. Twice the atoms moved Al₂O₃'s by 2%, and SiO₂'s by −1 ± 8%. VASP's force constants, with our own sum, agreed within 3% in two cells.", "at_300_k_w_per_m_k": 0.942, "its_standard_error_over_the_cells": 0.02, "by_cell_at_300_k_w_per_m_k": {"1": 0.966, "2": 0.906, "3": 0.952, "4": 0.967, "5": 1.01, "6": 0.855}, "thermal_diffusivity_at_300_k_mm2_per_s": 0.478, "by_temperature_w_per_m_k": {"100 K": 0.432, "150 K": 0.627, "200 K": 0.766, "250 K": 0.867, "300 K": 0.942, "400 K": 1.04, "500 K": 1.11, "600 K": 1.15}}, "minimum_thermal_conductivity": {"method": "Cahill and Pohl's formula, for comparison, with the speeds of sound from Voigt's averages of VASP's r²SCAN+rVV10 elastic constants. For those a learned potential proposed how the ions follow a strain.", "known_error": "For about 75 oxides and nitrides, the value at 300 K was a median 1.0 times the measured one, and 0.7 to 1.6 for eight in ten. Such cells' Young's moduli average about a fifth under the measured ones, so the speeds are probably a tenth low.", "longitudinal_and_transverse_speeds_km_per_s": [6.96, 3.99], "at_300_k_w_per_m_k": 1.2, "at_high_temperature_w_per_m_k": 1.5}, "thermodynamics": {"method": "Our harmonic sums over the same r²SCAN+rVV10 modes of our DFT code, at constant volume.", "known_error": "They weren't checked against measurements. They leave out anharmonicity, expansion, the glass transition and the configurational entropy.", "heat_capacity_j_per_g_k": {"100 K": 0.243, "150 K": 0.393, "200 K": 0.52, "250 K": 0.626, "300 K": 0.714, "400 K": 0.845, "500 K": 0.932, "600 K": 0.991}, "vibrational_entropy_at_300_k_j_per_k_and_mole_of_atoms": 13.9, "zero_point_energy_mev_per_atom": 99.3}, "vibrations": {"method": "Our sums over the same harmonic r²SCAN+rVV10 modes and Allen–Feldman diffusivities of our DFT code, with the cells pooled. A participation ratio is 1 where all atoms share a mode's energy equally.", "known_error": "They weren't checked against measurements. In four cells of various glasses, VASP's wavenumbers agreed within about 5 cm⁻¹ (root mean square). So small a cell describes the lowest band poorly, and overstates a localised mode's participation ratio.", "columns": ["per cent of the modes", "their mean diffusivity in mm²/s", "per cent of the conductivity at 300 K", "their mean participation ratio at Γ", "per cent of the infrared intensity at Γ, by the Born charges of every cell"], "by_wavenumber_per_cm": {"0 to 100": [4.3, 0.93, 13.4, 0.26, 0.5], "100 to 200": [12.6, 0.642, 26.5, 0.35, 2.0], "200 to 300": [13.3, 0.545, 22.1, 0.43, 2.7], "300 to 400": [13.2, 0.457, 16.4, 0.48, 4.5], "400 to 500": [11.7, 0.374, 10.4, 0.45, 9.2], "500 to 600": [6.7, 0.276, 3.7, 0.38, 4.7], "600 to 700": [6.0, 0.251, 2.4, 0.31, 3.6], "700 to 800": [7.1, 0.204, 1.9, 0.28, 7.9], "800 to 900": [5.9, 0.149, 0.9, 0.18, 17.4], "900 to 1000": [7.0, 0.182, 1.0, 0.17, 21.3], "1000 to 1100": [7.1, 0.227, 0.9, 0.17, 16.2], "1100 to 1200": [3.8, 0.207, 0.3, 0.1, 7.0], "1200 to 1300": [1.2, 0.11, 0.0, 0.05, 2.4], "1300 to 1400": [0.2, 0.07, 0.0, 0.02, 0.7]}}, "dielectric_response": {"method": "Perturbation theory in r²SCAN+rVV10 by our DFT code, on a shifted 2×2×2 mesh, with the ions' part from the harmonic modes at Γ. One soft mode can dominate that part in a cell, so these are medians over every cell.", "known_error": "These weren't themselves checked against measurements. In 356 oxide cells both constants were a median 2% above those of a method in VASP, whose static constant erred by about 25% against measured oxides. That one was 1.6 to 1.8 times too high for five of nine films with much La or Zr, and only 0.4 to 0.6 of the four highest measured constants, those of Nb₂O₅, SrTa₂O₆, LaLuO₃ and a bismuth borate.", "electronic_dielectric_constant": 2.96, "static_dielectric_constant": 7.64, "mean_born_charges_e": {"Ca": 2.4, "N": -2.15, "O": -1.85, "Si": 3.16}}, "run_times": ["r²SCAN+rVV10 relaxation, perturbation theory with a field and Allen–Feldman sums in our DFT code, 6 runs (102 to 104 atoms): 367 to 464 s each on 16 vCPUs (AMD EPYC)."]}